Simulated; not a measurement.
{"series": "The resistance of grain boundaries in TaN (WC type): twins by 180° on planes through [0001]", "what_changes": "twice the plane's angle to (11-20). A member keeps its usual name, which may be another description of the same boundary.", "about": "These values are gathered from the members' own records, and the series may have further members that aren't given here. A pair of members is compared in the methods that have both. The methods disagree on it if two put it in opposite orders, each by more than any stated margin, and it's otherwise too close to tell if one is within that margin. Signs are counted likewise. A percentage is null where the mean size is within the margin. Agreement between methods doesn't show that they're right.", "quantities": [{"quantity": "the specific resistance at 300 K, in fΩ m²", "methods_and_checks": [{"for": ["Σ37 (43-70) twin boundary, at 9.4°", "Σ19 (32-50) twin boundary, at 13.2°", "Σ7 (41-50) twin boundary, at 38.2°", "Σ31 (51-60) twin boundary, at 42.1°"], "about": "Landauer transmission from plane-wave DFT, in r²SCAN, PBEsol and LAK (the meta-GGA of Lebeda, Aschebrock and Kümmel), across one flat, ordered boundary that r²SCAN relaxed from potentials' proposals. The resistance leaves out the perfect crystals' ballistic one. We found no usable measurement of the resistance of a boundary or fault in such a compound. On elemental metals' clean boundaries this method missed its lab check, as in earlier studies, since real polycrystals resisted up to several times as much."}, {"for": ["Σ7 (21-30) twin boundary, at 21.8°", "Σ13 (31-40) twin boundary, at 32.2°"], "about": "Landauer transmission from plane-wave DFT, in r²SCAN, PBEsol, LAK (the meta-GGA of Lebeda, Aschebrock and Kümmel) and PBEsol+SOC (with spin–orbit coupling), across one flat, ordered boundary that r²SCAN relaxed from potentials' proposals. The resistance leaves out the perfect crystals' ballistic one. We found no usable measurement of the resistance of a boundary or fault in such a compound. On elemental metals' clean boundaries this method missed its lab check, as in earlier studies, since real polycrystals resisted up to several times as much."}], "members": [{"member": "Σ37 (43-70) twin boundary, at 9.4°", "note": "In r²SCAN, PBEsol and LAK: a crystal has few channels. ", "r²SCAN": 348.0, "PBEsol": 125.0, "LAK": 835.0}, {"member": "Σ19 (32-50) twin boundary, at 13.2°", "note": "Few or none of the search's random starts led straight to this form, so a lower one may well exist. In r²SCAN, PBEsol and LAK: a crystal has few channels. ", "r²SCAN": 979.0, "PBEsol": 308.0, "LAK": 2030.0}, {"member": "Σ7 (21-30) twin boundary, at 21.8°", "note": "Its disturbed atoms lie in separate layers, or spread over more than 9 Å, so it may include a fault beside the named boundary, and its values are those of the whole. Few or none of the search's random starts led straight to this form, so a lower one may well exist. In r²SCAN, PBEsol, LAK and PBEsol+SOC: a crystal has few channels. In PBEsol+SOC: the program warned of cutoff below recommended.", "r²SCAN": 355.0, "PBEsol": 126.0, "LAK": 872.0, "PBEsol+SOC": 178.0}, {"member": "Σ13 (31-40) twin boundary, at 32.2°", "note": "Few or none of the search's random starts led straight to this form, so a lower one may well exist. In r²SCAN, PBEsol, LAK and PBEsol+SOC: a crystal has few channels. In PBEsol+SOC: the program warned of short lead. In PBEsol+SOC: the program warned of cutoff below recommended.", "r²SCAN": 905.0, "PBEsol": 549.0, "LAK": 1510.0, "PBEsol+SOC": 874.0}, {"member": "Σ7 (41-50) twin boundary, at 38.2°", "note": "Few or none of the search's random starts led straight to this form, so a lower one may well exist. In r²SCAN, PBEsol and LAK: a crystal has few channels. ", "r²SCAN": 118.0, "PBEsol": 94.0, "LAK": 162.0}, {"member": "Σ31 (51-60) twin boundary, at 42.1°", "note": "Few or none of the search's random starts led straight to this form, so a lower one may well exist. In r²SCAN, PBEsol and LAK: a crystal has few channels. In the transmission's longer slab r²SCAN leaves a force of 0.10 eV/Å on a relaxed atom.", "r²SCAN": 230.0, "PBEsol": 118.0, "LAK": 335.0}], "agreement": {"margin": 0.02, "all methods": {"on_each_member's_sign": {"agree": 6, "disagree": 0}, "on_each_pair's_order": {"agree": 14, "disagree": 1}}, "PBEsol against r²SCAN": {"on_each_member's_sign": {"agree": 6, "disagree": 0}, "on_each_pair's_order": {"agree": 14, "disagree": 1}, "mean_difference": -269.0, "mean_absolute_difference_as_percent_of_the_mean_size": 55.0, "mean_absolute_difference_in_changes_between_members_as_percent_of_their_mean_size": 62.7}, "LAK against r²SCAN": {"on_each_member's_sign": {"agree": 6, "disagree": 0}, "on_each_pair's_order": {"agree": 15, "disagree": 0}, "mean_difference": 468.0, "mean_absolute_difference_as_percent_of_the_mean_size": 95.7, "mean_absolute_difference_in_changes_between_members_as_percent_of_their_mean_size": 103.6}, "PBEsol+SOC against r²SCAN": {"on_each_member's_sign": {"agree": 2, "disagree": 0}, "on_each_pair's_order": {"agree": 1, "disagree": 0}, "mean_difference": -104.0, "mean_absolute_difference_as_percent_of_the_mean_size": 16.5, "mean_absolute_difference_in_changes_between_members_as_percent_of_their_mean_size": 26.5}}}]}